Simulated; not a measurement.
{"property": "hyperfine couplings of a paramagnetic defect, as ESR and ENDOR would see them", "host": "β-Si₃N₄", "formula": "Si3N4", "defect": "B on a site of Si next to Ti on a site of Si", "symbol": "B_Si–Ti_Si", "charge": 0, "spin_S": "1/2", "method": "Every coupling is calculated by DFT, and not measured, in the plane-wave PAW program VASP 6.6.1 (a patched build), with the tensors as in Szász, Hornos, Marsman and Gali (Phys. Rev. B 88, 075202). Each is under its method's name: the screened hybrid HSE06; DD-PBE0, an unscreened hybrid with a share of 1/ε∞ = 0.248 of exact exchange (with ε∞ from r²SCAN in our DFT code); the meta-GGA r²SCAN; or the GGA PBEsol. With less exact exchange a trapped carrier tends to spread further. The cell has 168 sites, on r²SCAN's lattice from our DFT code, with the Γ point alone, a cutoff of 400 eV and the PAW files B, N, Si_GW and Ti_sv. The starting structure and the spin came from an earlier search over sites, shapes and spins, in r²SCAN and HSE06 in our DFT code. HSE06 relaxed it at that spin, aiming at forces under 0.05 eV/Å. Each method was then made self-consistent at that one structure and spin, from HSE06's orbitals. The contact term includes VASP's perturbative term for the core's polarisation at B, N and Ti, which VASP finds with a GGA's potential in every method. It leaves out the frozen core's polarisation at Si. The calculation is scalar-relativistic, with no spin–orbit coupling, and so has no g shift and no orbital term. It has no vibrations either. Nuclear spins, moments and abundances are from EasySpin's table, after Stone (IAEA INDC(NDS)-0658 and 0650).", "lab_check": "For transition-metal guests' own nuclei, the method missed its check against 28 measured couplings: HSE06's median error in a coupling's size was 39%, with 8 within 30%. DD-PBE0's was 39%, r²SCAN's 51% and PBEsol's 48%. Even the 16 d³ and d⁵ ions of V to Fe, which have little orbital moment, were all too small in size in HSE06, by 30 to 57%. The 5 d⁷ and d⁸ ions of Co, Ni and Cu, whose orbital term is left out, were all too large, by 15 to 216%. For nuclei other than transition-metal guests' own, the method passed its check against 73 measured couplings of 45 centres: HSE06's median error in a coupling's size was 7%, with 65 within 30%. DD-PBE0's was 7%, r²SCAN's 10% and PBEsol's 19%. HSE06's median error in 16 measured quadrupole couplings' sizes was 8%, and 58 of 71 centres had the point group of their source's model. Signs weren't checked, and many of the measured values were read from abstracts or from others' tables. Another 8 measured centres have no finished calculation.", "known_error": "In tests in HSE06 on a few centres, the largest coupling of the atom with the most spin changed by up to 7% in a cell twice as large (5 centres, in SiC, AlN, Si₃N₄ and HfO₂), by up to 3% with a higher cutoff and finer grids (9 centres), and by under 1% when relaxed further (10). In the first two of those tests, weaker couplings changed by up to 11% and 6%. All of those were at the Γ point. For five more centres in smaller cells of InGaZnO₄, In₂O₃ and ZnO, three of them at a mean-value point, the higher cutoff and finer grids changed none by over 4%. In narrower gaps the spin reaches further, and the errors are larger: for Se⁺ in Si, in PBEsol, 512 sites on a mesh changed the nearest Si's coupling by about 20%, and a weaker one by over a factor of two. Each PAW file was tested on a few small radicals or free ions, against all-electron X2C in PySCF in the same functional, with the coupling's operator by our own code. Each isotope below has VASP's error in a for the worst test with s-like spin, and for the worst with pure p or d spin, whose a comes from polarisation alone, where there was such a test. Those errors are percentages of the all-electron HSE06 value, and a positive one lies on the side away from zero. With p or d spin, much of r²SCAN's and PBEsol's difference from HSE06 in a is this error in the core's treatment, so b and the atoms' spins compare the functionals more fairly. The field gradients weren't tested in that way. Quadrupole couplings of B, Zn, Ga, Ge and In may be somewhat off. Searching 61 defects again, with three times the random moves, found a lower state at 7 of their 183 stable charges (4%).", "definitions": "Couplings are for H = S·A·I, with the state's whole spin S, and include the sign of the isotope's magnetic moment. The isotropic part a is the contact term. The axial part b is half of the dipolar principal value of largest size, so an axial tensor has a + 2b along its axis and a − b across it. At g = 2, 28.0 MHz splits a line by 1 mT. Vzz is the electric field gradient's principal value of largest size, and η is |Vxx − Vyy|/|Vzz|. In the methods other than HSE06, b and Vzz are from the principal values whose axes lie nearest to HSE06's. An atom's spin is the net spin, in electrons, of all the space that is nearer to it than to any other atom, so a vacancy's is shared among its neighbours. The parts by angular momentum are those within its PAW sphere, which misses much of a diffuse orbital and can take in some of a neighbour's. Places are in Å from the defect's middle. They and the axes are in the Cartesian frame of the primitive cell below. A small v is a vacancy.", "structure_in_HSE06": {"in_words": "One B lies on a 4-fold site of Si, with 4 N at 1.57 to 1.63 Å. One Ti lies on a 4-fold site of Si, with 4 N at 1.86 to 1.96 Å. Those two atoms are 3.00 Å apart.", "atoms_as_element_x_y_z_spin": ["B -0.55 1.39 0.00 -0.01", "Ti 0.55 -1.39 0.00 -0.01", "N -0.55 2.22 1.34 0.04", "N -0.55 2.22 -1.34 0.04", "N 0.83 0.55 0.00 0.72", "N -1.74 0.28 0.00 0.00", "N -0.19 -2.00 -1.59 0.01", "N -0.19 -2.00 1.59 0.01", "N 2.30 -2.14 0.00 0.00"]}, "spin_on_all_atoms_by_element": {"HSE06": {"B": -0.01, "N": 1.02, "Si": 0.01, "Ti": -0.01}, "DD-PBE0": {"B": -0.01, "N": 1.02, "Si": 0.01, "Ti": -0.01}, "r²SCAN": {"B": -0.01, "N": 1.03, "Si": 0.0, "Ti": -0.02}, "PBEsol": {"B": -0.01, "N": 1.0, "Si": 0.01, "Ti": -0.01}}, "isotopes": {"¹¹B": {"I": "3/2", "γ/2π_MHz/T": 13.663, "Q_barn": 0.04059, "natural_abundance_percent": 80.1, "tests_on_radicals": {"with s-like spin": {"all_electron_a_in_HSE06_MHz": 375, "VASP's_error_percent": {"HSE06": 1, "r²SCAN": 2, "PBEsol": 4}}, "with pure p spin": {"all_electron_a_in_HSE06_MHz": -22.0, "VASP's_error_percent": {"HSE06": 99, "r²SCAN": -81, "PBEsol": 5}}, "VASP's_error_in_b_in_HSE06_percent": 2}}, "⁴⁷Ti": {"I": "5/2", "γ/2π_MHz/T": -2.404, "Q_barn": 0.302, "natural_abundance_percent": 7.44, "tests_on_radicals": {"with pure d spin": {"all_electron_a_in_HSE06_MHz": 54.8, "VASP's_error_percent": {"HSE06": 21, "r²SCAN": -7}}, "with s-like spin": {"all_electron_a_in_HSE06_MHz": -40.1, "VASP's_error_percent": {"HSE06": -18, "r²SCAN": 28, "PBEsol": -20}}, "VASP's_error_in_b_in_HSE06_percent": 6}}, "¹⁴N": {"I": "1", "γ/2π_MHz/T": 3.078, "Q_barn": 0.02044, "natural_abundance_percent": 99.632, "tests_on_radicals": {"with s-like spin": {"all_electron_a_in_HSE06_MHz": 127, "VASP's_error_percent": {"HSE06": 2, "r²SCAN": 13, "PBEsol": 5}}, "with pure p spin": {"all_electron_a_in_HSE06_MHz": 26.2, "VASP's_error_percent": {"HSE06": 6, "r²SCAN": 67, "PBEsol": 22}}, "VASP's_error_in_b_in_HSE06_percent": 3}}, "²⁹Si": {"I": "1/2", "γ/2π_MHz/T": -8.465, "natural_abundance_percent": 4.6832, "tests_on_radicals": {"with s-like spin": {"all_electron_a_in_HSE06_MHz": -416, "VASP's_error_percent": {"HSE06": 1, "r²SCAN": -5, "PBEsol": 2}}, "with pure p spin": {"all_electron_a_in_HSE06_MHz": -145, "VASP's_error_percent": {"HSE06": 3, "r²SCAN": -15, "PBEsol": 8}}, "VASP's_error_in_b_in_HSE06_percent": -1}}}, "about_the_shells": "No symmetry was imposed on the runs. The approximate point group has those of the crystal's operations that keep the nearby atoms within 0.07 Å (0.2 Å in a flexible network, if its bonds match), and the main spins and their couplings within 15%, in HSE06 or on a mesh if one was run. Spins and tensors are averaged over it, since the supercell and its k-point often have less symmetry than the defect. Where they split like nuclei by more than that, the group found is too low. A shell is the nuclei of one element that lie about as far from the defect's middle and whose principal values match within about 5% of the largest, by symmetry or by chance. Its values are their mean, and its place, neighbours and axis are those of one of them. Only the defect's own atoms, those with the most spin and the most strongly coupled are given, and none that lies nearly as close to the defect's image in the next cell. The values are for one frozen structure, whose spin can be gathered on fewer atoms than ESR finds. A real centre that hops or tunnels between like distortions shows their average, and one on another of the host's sites may differ.", "approximate_point_group": "Cs", "shells": [{"nucleus": "¹¹B", "count": 1, "role": "the defect's own", "place_Å": "-0.55 1.39 0.00", "from_the_nearest_atom_with_the_most_spin_Å": 1.63, "neighbours": "4 N at 1.57 to 1.63 Å", "spin_on_each_atom": {"HSE06": -0.011, "DD-PBE0": -0.011, "r²SCAN": -0.013, "PBEsol": -0.005}, "spin_in_its_sphere_in_HSE06": {"s": -0.004, "p": -0.012}, "isotropic_a_MHz": {"HSE06": -16.6, "DD-PBE0": -16.6, "r²SCAN": -18.1, "PBEsol": -10.7}, "core's_part_of_a_in_HSE06_MHz": 1.8, "axial_b_MHz": {"HSE06": 2.0, "DD-PBE0": 2.01, "r²SCAN": 1.67, "PBEsol": 1.29}, "principal_values_in_HSE06_MHz": [-19.2, -17.9, -12.6], "axis_of_b_in_HSE06": "0.84 -0.55 0.00", "quadrupole_coupling_eQVzz/h_MHz": {"HSE06": -0.59, "DD-PBE0": -0.6, "r²SCAN": -0.55, "PBEsol": -0.43}, "η_in_HSE06": 0.87}, {"nucleus": "⁴⁷Ti", "count": 1, "role": "the defect's own", "place_Å": "0.55 -1.39 0.00", "from_the_nearest_atom_with_the_most_spin_Å": 1.96, "neighbours": "4 N at 1.86 to 1.96 Å", "spin_on_each_atom": {"HSE06": -0.014, "DD-PBE0": -0.014, "r²SCAN": -0.016, "PBEsol": -0.005}, "spin_in_its_sphere_in_HSE06": {"s": -0.002, "p": 0.003, "d": -0.02}, "isotropic_a_MHz": {"HSE06": 6.09, "DD-PBE0": 6.12, "r²SCAN": 6.9, "PBEsol": 3.96}, "core's_part_of_a_in_HSE06_MHz": -1.04, "axial_b_MHz": {"HSE06": -1.13, "DD-PBE0": -1.14, "r²SCAN": -1.03, "PBEsol": -0.91}, "principal_values_in_HSE06_MHz": [7.44, 6.99, 3.83], "axis_of_b_in_HSE06": "0.00 0.00 1.00", "quadrupole_coupling_eQVzz/h_MHz": {"HSE06": 20.7, "DD-PBE0": 20.7, "r²SCAN": 21.2, "PBEsol": 23.5}, "η_in_HSE06": 0.32}, {"nucleus": "¹⁴N", "count": 1, "role": "the one with the most spin in HSE06", "place_Å": "0.83 0.55 0.00", "neighbours": "1 B at 1.63 Å, 1 Si at 1.78 Å and 1 Ti at 1.96 Å", "spin_on_each_atom": {"HSE06": 0.718, "DD-PBE0": 0.72, "r²SCAN": 0.654, "PBEsol": 0.489}, "spin_in_its_sphere_in_HSE06": {"s": 0.019, "p": 0.48}, "isotropic_a_MHz": {"HSE06": 26.6, "DD-PBE0": 26.3, "r²SCAN": 44.2, "PBEsol": 13.7}, "core's_part_of_a_in_HSE06_MHz": -35.4, "axial_b_MHz": {"HSE06": 34.8, "DD-PBE0": 35.0, "r²SCAN": 32.5, "PBEsol": 23.6}, "principal_values_in_HSE06_MHz": [96.3, -8.78, -7.61], "axis_of_b_in_HSE06": "0.00 0.00 1.00", "quadrupole_coupling_eQVzz/h_MHz": {"HSE06": 4.19, "DD-PBE0": 4.21, "r²SCAN": 3.67, "PBEsol": 2.48}, "η_in_HSE06": 0.57}, {"nucleus": "²⁹Si", "count": 1, "place_Å": "2.54 1.06 0.01", "from_the_nearest_atom_with_the_most_spin_Å": 1.78, "neighbours": "4 N at 1.70 to 1.78 Å", "spin_on_each_atom": {"HSE06": 0.005, "DD-PBE0": 0.005, "r²SCAN": 0.002, "PBEsol": 0.005}, "spin_in_its_sphere_in_HSE06": {"s": -0.003, "p": -0.006, "d": 0.006}, "isotropic_a_MHz": {"HSE06": 25.0, "DD-PBE0": 25.0, "r²SCAN": 23.5, "PBEsol": 16.0}, "axial_b_MHz": {"HSE06": 0.35, "DD-PBE0": 0.35, "r²SCAN": 0.35, "PBEsol": 0.37}, "principal_values_in_HSE06_MHz": [25.7, 24.9, 24.4], "axis_of_b_in_HSE06": "0.24 0.97 0.00"}, {"nucleus": "¹⁴N", "count": 2, "place_Å": "0.90 0.25 -2.80", "from_the_nearest_atom_with_the_most_spin_Å": 2.82, "neighbours": "3 Si at 1.74 to 1.75 Å", "spin_on_each_atom": {"HSE06": 0.082, "DD-PBE0": 0.081, "r²SCAN": 0.088, "PBEsol": 0.086}, "spin_in_its_sphere_in_HSE06": {"s": 0.003, "p": 0.06}, "isotropic_a_MHz": {"HSE06": 5.89, "DD-PBE0": 5.76, "r²SCAN": 7.4, "PBEsol": 3.77}, "core's_part_of_a_in_HSE06_MHz": -4.55, "axial_b_MHz": {"HSE06": 4.72, "DD-PBE0": 4.68, "r²SCAN": 5.02, "PBEsol": 4.52}, "principal_values_in_HSE06_MHz": [15.3, 1.19, 1.16], "axis_of_b_in_HSE06": "0.02 -0.03 1.00", "quadrupole_coupling_eQVzz/h_MHz": {"HSE06": -1.48, "DD-PBE0": -1.49, "r²SCAN": -1.44, "PBEsol": -1.4}, "η_in_HSE06": 0.13}, {"nucleus": "¹⁴N", "count": 2, "place_Å": "-0.55 2.22 1.34", "from_the_nearest_atom_with_the_most_spin_Å": 2.55, "neighbours": "1 B at 1.57 Å and 2 Si at 1.73 Å", "spin_on_each_atom": {"HSE06": 0.035, "DD-PBE0": 0.035, "r²SCAN": 0.042, "PBEsol": 0.05}, "spin_in_its_sphere_in_HSE06": {"s": 0.002, "p": 0.026}, "isotropic_a_MHz": {"HSE06": 4.3, "DD-PBE0": 4.3, "r²SCAN": 4.72, "PBEsol": 2.76}, "core's_part_of_a_in_HSE06_MHz": -1.92, "axial_b_MHz": {"HSE06": 2.13, "DD-PBE0": 2.12, "r²SCAN": 2.46, "PBEsol": 2.7}, "principal_values_in_HSE06_MHz": [8.55, 2.2, 2.14], "axis_of_b_in_HSE06": "0.74 -0.36 -0.56", "quadrupole_coupling_eQVzz/h_MHz": {"HSE06": -2.51, "DD-PBE0": -2.52, "r²SCAN": -2.37, "PBEsol": -2.16}, "η_in_HSE06": 0.39}, {"nucleus": "²⁹Si", "count": 2, "place_Å": "-0.49 1.31 -2.82", "from_the_nearest_atom_with_the_most_spin_Å": 3.21, "neighbours": "4 N at 1.73 to 1.76 Å", "spin_on_each_atom": {"HSE06": 0.0, "DD-PBE0": 0.0, "r²SCAN": 0.0, "PBEsol": 0.002}, "spin_in_its_sphere_in_HSE06": {"s": -0.001, "p": -0.001, "d": 0.001}, "isotropic_a_MHz": {"HSE06": 4.87, "DD-PBE0": 4.82, "r²SCAN": 5.63, "PBEsol": 5.09}, "axial_b_MHz": {"HSE06": -0.56, "DD-PBE0": -0.56, "r²SCAN": -0.55, "PBEsol": -0.42}, "principal_values_in_HSE06_MHz": [5.51, 5.35, 3.75], "axis_of_b_in_HSE06": "0.58 -0.29 0.76"}, {"nucleus": "²⁹Si", "count": 2, "place_Å": "2.50 0.95 -2.89", "from_the_nearest_atom_with_the_most_spin_Å": 3.36, "neighbours": "4 N at 1.73 to 1.74 Å", "spin_on_each_atom": {"HSE06": 0.0, "DD-PBE0": 0.0, "r²SCAN": 0.0, "PBEsol": 0.001}, "spin_in_its_sphere_in_HSE06": {"p": -0.001, "d": 0.001}, "isotropic_a_MHz": {"HSE06": 3.76, "DD-PBE0": 3.71, "r²SCAN": 4.27, "PBEsol": 3.66}, "axial_b_MHz": {"HSE06": -0.45, "DD-PBE0": -0.45, "r²SCAN": -0.43, "PBEsol": -0.31}, "principal_values_in_HSE06_MHz": [4.27, 4.14, 2.86], "axis_of_b_in_HSE06": "-0.48 -0.23 0.85"}], "agreement_between_methods": {"about": "Each is against HSE06. The overlap is 1 − Σ|s − s′|/Σ(|s| + |s′|) over all atoms, and is 1 where their spins are the same. The counts and the mean are over the shells above that have a principal value of 5 MHz or more in HSE06, and the mean is of the changes' sizes, in the principal value whose axis lies nearest to that of HSE06's largest. DD-PBE0 has nearly HSE06's share of exact exchange in this host, so their agreement is little test.", "DD-PBE0": {"overlap_of_the_atoms'_spins": 1.0, "shells_with_the_same_sign_of_a": "7 of 7", "same_strongest_shell": true, "mean_change_in_the_largest_principal_value_percent": 0}, "r²SCAN": {"overlap_of_the_atoms'_spins": 0.93, "shells_with_the_same_sign_of_a": "7 of 7", "same_strongest_shell": true, "mean_change_in_the_largest_principal_value_percent": 11}, "PBEsol": {"overlap_of_the_atoms'_spins": 0.78, "shells_with_the_same_sign_of_a": "7 of 7", "same_strongest_shell": true, "mean_change_in_the_largest_principal_value_percent": 23}}, "host_crystal": {"space_group": "P6_3/m", "primitive_cell_Å": ["0.0000 0.0000 -2.9061", "3.8027 -6.5865 0.0000", "-7.6055 0.0000 0.0000"], "supercell_matrix": [[0, 2, 1], [0, 1, -1], [-4, -1, 0]], "nearest_image_Å": 13.2}, "run_times": ["a rough start in PBEsol or PBEsol+U, an HSE06 relaxation, and the couplings in HSE06 and then in the three other methods, in VASP (168 atoms): 2,521 s on 16 vCPUs (Intel Xeon)."]}